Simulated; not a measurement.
{"material": "A free film of polar orthorhombic (Pca2₁) Hf0.5Zr0.5O2 with (001) faces, 6 layers of cations thick, at its crystal's own lattice, with 1 × (3 O replaced by 2 N) on each face of the cell", "series": ["A free film of polar orthorhombic (Pca2₁) Hf0.5Zr0.5O2 with (001) faces, 6 layers of cations thick, at its crystal's own lattice, with both faces ended alike. What changes is the ending.", "A free film of a compound in the phase polar orthorhombic (Pca2₁) with (001) faces, 6 layers of cations thick, at its crystal's own lattice, with 1 × (3 O replaced by 2 N) on each face of the cell. What changes is the compound.", "A free film of Hf0.5Zr0.5O2 with faces that come from the fluorite cube's {100}, 6 layers of cations thick, at its crystal's own lattice, with 1 × (3 O replaced by 2 N) on each face of the cell. What changes is the phase and its face."], "method": "Plane-wave PAW DFT in VASP 6.6.1, with static nuclei and a 600 eV cutoff, on a neutral periodic film of Zr6Hf6O18N4 with 14 Å of vacuum and a dipole correction. It was cut from the crystal's r²SCAN+rVV10 structure (indexed on a cell of 5.249, 5.038 and 5.061 Å at 90.0°, 90.0° and 90.0°), with a face of 5.038 × 5.249 Å at 90.0°. Hf and Zr fill alternate planes, which cross the film. Energies are on a 2×2 k-mesh that is shifted off Γ. Levels are on a 2×2 one with Γ, which can miss a band's edge, and so are HSE06's energies, as differences from r²SCAN+rVV10's. One-shot HSE06 is HSE06's energy and levels on r²SCAN+rVV10's orbitals, without self-consistency. There is no vibrational energy, substrate or electrode. The learned potential PET-MAD, with an electrostatic term of ours, relaxed 1330 arrangements of a face on 1 cut of the crystal, with the inside held, and then 61 whole films. It also relaxed 2 starts made from the forms that like films take at another thickness or strain, in a smaller cell or in a like compound, or from its own with Hf and Zr exchanged. This film comes from such a start. With steps from PET-MAD, r²SCAN+rVV10 relaxed 7 structures, and this is the lowest. The others ended +0.09, +0.26, +0.27, +0.28, +0.31 and +0.48 eV from it. One that only DFT keeps may have little or no barrier against leaving its phase. No larger cell was searched, and no other phase unless this film or a like one fell into it. Every atom was free, with no symmetry. The other functionals' values are single points on that structure and on its crystal's. By our own marks, a film keeps its phase if at most a twentieth of its middle layers' bonds break, as few are new, and as vectors they lie within 0.35 Å of the crystal's on average. A bond that moves by over 1.2 Å counts as broken.", "known_errors": ["We have no measured energy for this sort of ending.", "The crystals' ionisation energies in HSE06, one-shot or self-consistent, against 9 from photoemission on oxides and GaN: 7% off on average (our mark is 10%), and 3 are too large in size; the changes between them are 71% off (mark 50%), and 24 of 27 go the right way. This missed our marks.", "A search with twice the effort, from another seed, found a lower form, by over 0.02 J/m², in 3 of 34 films with an ending or moved ions that keep their phase. The largest gain was 0.09 J/m², or 8% of their mean surface energy.", "The records give the forms so found, but a film with no such start may have missed as much.", "In PBEsol, Quantum ESPRESSO's energies for each area differ from VASP's by 1.1% on average, in 82 of our bare films.", "On average over the 306 of our bare Hf0.5Zr0.5O2 films that had both, one-shot HSE06 differs from self-consistent HSE06 by 0.2% in the energy for each area, +0.05 eV (+0.6%) in the ionisation energy and +0.13 eV (+2.4%) in the gap."], "doubts": ["Some of these results are doubtful; see the notes after them."], "thickness_at_the_crystal's_density_nm": 1.52, "r²SCAN+rVV10_phase": "Of the 42 bonds that its middle has as cut, it has broken 5, and it has made 4 new. As vectors they lie 0.71 Å from the crystal's. The coordination there is 6.8. So it has left its phase, as it was cut. Of the compound's crystals that we calculated, each turned and strained to fit, the nearest to its middle is monoclinic (P2₁/c), with the atoms a root-mean-square 0.23 Å off, and the next is non-polar orthorhombic (Pbcn), at 0.37 Å. That is no close fit.", "energies": {"about": "The film's energy over that of its crystal and the gases, for the area of its two faces, so it's their mean. The cell takes up 4 NH3 and gives off 6 H2O, as free molecules at 0 K.", "excess_energy_J_per_m2": {"r²SCAN+rVV10": 5.284, "r²SCAN": 4.945, "PBEsol": 4.509, "LDA": 5.025, "one-shot HSE06": 4.487, "HSE06": 4.483, "spread_as_percent_of_the_main_value": 15}, "the_compound's_usual_phase": "monoclinic (P2₁/c)", "the_film's_energy_over_that_phase's_crystal_and_the_gases_meV_per_cation": {"r²SCAN+rVV10": 1493.0, "r²SCAN": 1415.6, "PBEsol": 1296.1, "LDA": 1426.1, "one-shot HSE06": 1301.2, "HSE06": 1300.4}, "its_own_crystal's_part_of_that_meV_per_cation": {"r²SCAN+rVV10": 39.3, "r²SCAN": 55.3, "PBEsol": 55.8, "LDA": 43.9, "one-shot HSE06": 66.7, "HSE06": 67.1}, "coverage": "3.78 × (3 O replaced by 2 N) per nm²", "energy_of_the_change_from_the_bare_film_eV": {"for": "each (3 O replaced by 2 N)", "r²SCAN+rVV10": 5.786, "r²SCAN": 5.73, "PBEsol": 5.107, "LDA": 5.436, "one-shot HSE06": 5.241, "HSE06": 5.239, "methods_agree_on_the_sign": "yes"}}, "r²SCAN+rVV10_stress": {"about": "The film's stress beyond its crystal's, as the mean of its two faces. It's positive where a face would shrink, and x is along the cell's first axis.", "excess_stress_N_per_m": {"xx": -4.4, "yy": 0.61, "xy": 0.93}}, "r²SCAN+rVV10_polarisation": {"the_crystal's_bound_charge_by_formal_charges": "0.91 e on each face of the cell (55 μC/cm²), positive on the bottom"}, "levels_eV": {"the_top's_vacuum_over_the_bottom's": {"r²SCAN+rVV10": -1.45, "r²SCAN": -1.46, "PBEsol": -1.38, "LDA": -1.36, "HSE06": -1.52}, "about_the_edges": "Against the vacuum beside each face. The film's own edges are its last filled and first empty levels, wherever in the film they lie.", "the_film's_own_edges": {"r²SCAN+rVV10": {"top": {"ionisation_energy": 5.41, "electron_affinity": 2.56}, "bottom": {"ionisation_energy": 6.86, "electron_affinity": 4.01}, "gap": 2.86}, "one-shot HSE06": {"top": {"ionisation_energy": 6.03, "electron_affinity": 2.25}, "bottom": {"ionisation_energy": 7.48, "electron_affinity": 3.7}, "gap": 3.78}, "HSE06": {"top": {"ionisation_energy": 5.95, "electron_affinity": 2.26}, "bottom": {"ionisation_energy": 7.48, "electron_affinity": 3.78}, "gap": 3.69}}}, "r²SCAN+rVV10_structure": {"about": "Coordinations are Hoppe's effective ones, with their weighted bond lengths. An anion's charge is Bader's, with its hydrogens'. A face's anions are those down to 1.2 Å under its outer layer of cations.", "space_group_within_0.05_A": "P1", "its_cut_leaves_two_like_faces": false, "the_crystal": {"coordination": 6.8, "bond_A": 2.139, "bader_charge_e": 2.67, "anions": ["4 O on 3 cations at 2.11 Å, -1.33 e", "4 O on 4 cations at 2.18 Å, -1.34 e"]}, "layers_of_cations_from_the_top": {"coordination": [4.8, 6.2, 6.8, 6.8, 5.9, 4.9], "bond_A": [2.059, 2.133, 2.135, 2.14, 2.125, 2.091], "bader_charge_e": [2.43, 2.55, 2.66, 2.67, 2.57, 2.47]}, "spacings_between_them_A": [2.254, 2.597, 2.625, 2.605, 2.432], "their_changes_from_the_crystal's_percent": [-10.9, 2.6, 3.7, 2.9, -3.9], "each_face's_anions_and_any_foreign_ones_inside": {"top": ["1 N on 4 cations at 2.13 Å, -1.69 e", "1 O on 2 cations at 2.01 Å, -1.28 e", "2 O on 3 cations at 2.12 Å, -1.33 e"], "bottom": ["2 N on 4 cations at 2.20 Å, -1.72 e", "2 O on 2 cations at 2.03 Å, -1.29 e"], "inside": ["1 N on 4 cations at 2.08 Å, -1.62 e"]}, "cell_A": [[5.038, 0.0, 0.0], [-0.002, 5.249, 0.0], [0.0, 0.0, 28.9]], "fractional_positions": {"O": "0.4889 0.1448 0.7586; 0.0527 0.7494 0.7032; 0.9292 0.2636 0.6948; 0.9384 0.0562 0.6150; 0.4978 0.6862 0.5923; 0.0054 0.5949 0.5906; 0.5328 0.2099 0.5704; 0.0328 0.1627 0.5226; 0.4947 0.7775 0.5043; 0.9895 0.6937 0.4989; 0.4519 0.3070 0.4773; 0.9708 0.2622 0.4280; 0.5004 0.8755 0.4155; 0.9994 0.7850 0.4106; 0.5495 0.4011 0.3836; 0.0179 0.9004 0.3279; 0.5145 0.3902 0.2636; 0.0242 0.8879 0.2414", "Zr": "0.2831 0.3826 0.7167; 0.7102 0.3847 0.6308; 0.2864 0.4676 0.5385; 0.7100 0.5606 0.4476; 0.2629 0.6412 0.3595; 0.7948 0.6550 0.2808", "Hf": "0.7020 0.9560 0.7116; 0.2375 0.8388 0.6416; 0.7840 0.9054 0.5541; 0.2050 0.9990 0.4634; 0.7739 0.0843 0.3712; 0.2471 0.1171 0.2816", "N": "0.5329 0.6309 0.6827; 0.4430 0.1416 0.6661; 0.0227 0.3868 0.3211; 0.5178 0.8844 0.3188"}}, "notes_on_the_results": {"doubts": ["This film has left the phase that it was cut from, so its values are those of the lowest form that was found, and its energy for each area isn't that phase's surface energy. ", "The bare film leaves this phase, so the energy of the change from it includes that, and is only rough. "]}, "run_times": ["a crystal's r²SCAN+rVV10 relaxation in VASP, with steps from PET-MAD, 6 runs (12 to 24 atoms): 219 to 776 s each on 16 vCPUs (AMD EPYC, Intel Xeon).", "a search of the faces with the learned potential PET-MAD, 5 runs (34 to 36 atoms): 232 to 1,434 s each on 16 vCPUs (AMD EPYC).", "a film's r²SCAN+rVV10 relaxation in VASP, with steps from PET-MAD, 18 runs (34 to 36 atoms): 446 to 4,136 s each on 16 vCPUs (AMD EPYC, Intel Xeon).", "relaxations with the learned potential PET-MAD, 4 runs (34 to 36 atoms): 43 to 91 s each on 8 vCPUs (AMD EPYC, Intel Xeon).", "a film's single points in VASP, in r²SCAN+rVV10, r²SCAN, PBEsol and the LDA, with Bader's charges by critic2, 2 runs (34 to 36 atoms): 397 to 469 s each on 16 vCPUs (Intel Xeon).", "a film's one-shot HSE06 single point in VASP, after one in r²SCAN+rVV10, 2 runs (34 to 36 atoms): 324 to 390 s each on 16 vCPUs (AMD EPYC, Intel Xeon).", "a film's HSE06 single point in VASP, after one in r²SCAN+rVV10, 2 runs (34 to 36 atoms): 2,094 to 2,682 s each on 32 vCPUs (AMD EPYC).", "a crystal's single points in VASP, in r²SCAN+rVV10, r²SCAN, PBEsol and the LDA, with Bader's charges by critic2 (12 atoms): 192 s on 8 vCPUs (AMD EPYC).", "a crystal's one-shot HSE06 single point in VASP, after one in r²SCAN+rVV10, 3 runs (12 atoms): 125 to 210 s each on 8 vCPUs (AMD EPYC).", "a crystal's HSE06 single point in VASP, after one in r²SCAN+rVV10 (12 atoms): 576 s on 16 vCPUs (Intel Xeon).", "a crystal's single points in VASP, in r²SCAN+rVV10, r²SCAN, PBEsol and the LDA, with Bader's charges by critic2, 2 runs (12 atoms): 215 to 322 s each on 16 vCPUs (AMD EPYC).", "a crystal's HSE06 single point in VASP, after one in r²SCAN+rVV10, 2 runs (12 atoms): 929 to 1,308 s each on 32 vCPUs (AMD EPYC).", "a molecule's r²SCAN+rVV10 relaxation in VASP, and its single points in the other functionals, 2 runs (3 to 4 atoms): 344 to 457 s each on 16 vCPUs (AMD EPYC, Intel Xeon)."]}